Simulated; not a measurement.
{"formula": "BaZnPF", "space_group": "P4/nmm", "property": "lattice thermal conductivity", "of": {"temperature_K": 300}, "method": {"name": "the phonons' Boltzmann equation with three-phonon, four-phonon and isotope scattering, and wave-like tunnelling between branches, on forces from r²SCAN", "program": "The DFT code, phono3py 4.13 and FourPhonon 1.3, with our own scripts for the force constants", "known_error": "In our test of r²SCAN near 300 K on 44 crystals that are bonded in three dimensions, it lay typically 13% above single crystals' measured values and 50% above polycrystals', and one in ten was off by a factor of 2."}, "notes": ["The conductivity is a mean over directions, for the perfect lattice as it is at 0 K, whether or not that survives to this temperature.", "The force constants were fitted to the forces in 90 randomly displaced supercells, with Born charges found by perturbation theory with r²SCAN.", "The strongest bonds set the cubic forces' share, which says little of a loosely held atom.", "The carriers' medians are weighted by the heat that each mode carries, and that of the free path needn't be the product of the other two. These medians follow whichever modes still carry the heat, so more scattering can raise them.", "Branches are counted from the lowest at each wavevector.", "The phonons' mesh has 1,183 wavevectors, and a listed mode's share of the heat is that of all its equivalent wavevectors together. The modes nearest Γ also stand for the longer waves that the mesh misses, so their shares, and those of the lowest frequencies, depend on the mesh.", "Tunnelling between branches is in the conductivity, and is left out of the shares of the heat and of the medians.", "The grains' walls are taken to scatter every phonon. The values by axis within one grain have the bulk crystal's tunnelling.", "Wavevectors q are in the reciprocal axes of the conventional cell."], "structure": {"origin_choice": 2, "cell": {"a": 4.141, "c": 9.497}, "sites": [["Ba", "2c", 0.25, 0.25, 0.3312], ["Zn", "2a", 0.75, 0.25, 0], ["P", "2c", 0.25, 0.25, 0.8531], ["F", "2b", 0.75, 0.25, 0.5]], "relaxed_in": "r²SCAN", "starting_structure": "a measured one from the Crystallography Open Database"}, "values": {"conductivity_W_per_m_K": 4.8, "conductivity_by_axis_W_per_m_K": {"a": 5.3, "b": 5.3, "c": 3.8}, "isotopically_pure_conductivity_W_per_m_K": 4.9, "conductivity_in_100_nm_grains_W_per_m_K": 3.3, "conductivity_by_axis_within_one_100_nm_grain_W_per_m_K": {"a": 3.8, "b": 3.8, "c": 2.1}, "frequency_below_which_heat_is_carried_in_100_nm_grains_cm-1": {"50%": 65, "90%": 190}, "percent_of_heat_by_the_lowest_three_branches_in_100_nm_grains": 61, "lattice_thermal_diffusivity_mm2_per_s": 2.5, "isochoric_heat_capacity_MJ_per_m3_K": 1.9, "heat_carriers": {"median_free_path_nm": 30, "median_speed_km_per_s": 2.2, "median_lifetime_ps": 14, "percent_of_heat_capacity_that_carries_half_the_heat": 1.6}, "frequency_below_which_heat_is_carried_cm-1": {"50%": 52, "90%": 117}, "percent_of_heat_by_frequency_cm-1": {"0 to 25": 17, "25 to 50": 31, "50 to 75": 25, "75 to 100": 13, "100 to 125": 6, "125 to 150": 2, "150 to 175": 0, "175 to 200": 0, "200 to 225": 2, "over 225": 4}, "percent_of_heat_by_branch": {"1": 26, "2": 18, "3": 28, "4": 3, "5": 5, "6": 4, "7 to 24": 16}, "modes_that_carry_the_most_heat": [{"branch": 3, "at": "q = (0, 0, 1/7)", "equivalent_wavevectors": 2, "frequency_cm-1": 20, "speed_km_per_s": 4.0, "lifetime_ps": 180, "percent_of_heat": 4.0}, {"branch": 3, "at": "q = (1/13, 0, 0)", "equivalent_wavevectors": 4, "frequency_cm-1": 29, "speed_km_per_s": 4.6, "lifetime_ps": 49, "percent_of_heat": 3.9}, {"branch": 1, "at": "q = (1/13, 0, 0)", "equivalent_wavevectors": 4, "frequency_cm-1": 14, "speed_km_per_s": 2.3, "lifetime_ps": 150, "percent_of_heat": 2.9}, {"branch": 3, "at": "q = (1/13, 0, 1/7)", "equivalent_wavevectors": 8, "frequency_cm-1": 36, "speed_km_per_s": 4.4, "lifetime_ps": 22, "percent_of_heat": 2.6}, {"branch": 1, "at": "q = (1/13, 0, 1/7)", "equivalent_wavevectors": 8, "frequency_cm-1": 19, "speed_km_per_s": 2.3, "lifetime_ps": 85, "percent_of_heat": 2.6}, {"branch": 3, "at": "q = (1/13, 1/13, 0)", "equivalent_wavevectors": 4, "frequency_cm-1": 38, "speed_km_per_s": 4.2, "lifetime_ps": 41, "percent_of_heat": 2.2}, {"branch": 3, "at": "q = (1/13, 1/13, 1/7)", "equivalent_wavevectors": 8, "frequency_cm-1": 44, "speed_km_per_s": 4.0, "lifetime_ps": 21, "percent_of_heat": 1.9}, {"branch": 2, "at": "q = (1/13, 0, 1/7)", "equivalent_wavevectors": 8, "frequency_cm-1": 20, "speed_km_per_s": 2.4, "lifetime_ps": 48, "percent_of_heat": 1.7}], "heat_capacity_weighted_anharmonic_linewidth_percent_of_frequency": 2.5, "cubic_forces_at_classical_thermal_displacements_percent_of_harmonic": 22, "four_phonon_percent_of_heat_carrying_phonons_scattering": 7, "tunnelling_percent_of_conductivity": 3}, "ground_state": {"method": "r²SCAN", "program": "dft", "energy_above_hull_meV_per_atom": 0, "magnetic_order": "none"}, "notes_on_the_results": {"notes": ["The conductivity would be 8% higher without four-phonon scattering, and 3% lower in the relaxation-time approximation.", "Our own correction for the longest sound waves, which phono3py's mesh samples poorly, gives 10% of the conductivity.", "Tunnelling isn't calculated again for the mean values without four-phonon scattering, with one isotope of each element and in grains, but is held at 0.17 W/(m K).", "By the fitted force constants, the lowest optical mode at Γ is 72 cm⁻¹, moving the atoms mostly perpendicular to c, with 56% of its kinetic energy on Zn and 32% on Ba; and the lowest mode of the waves that double the cell, at Z, is 44 cm⁻¹, moving the atoms mostly perpendicular to c, with 87% of its kinetic energy on Ba and 11% on F.", "A separate calculation of its harmonic spectrum, by frozen waves, found no imaginary mode at its own wavevectors.", "The remaining notes are on the crystal's structure and ground state.", "At its size, the gap in r²SCAN is typically 20 to 40% too narrow, by our tests, and can be under half the real one."]}, "run_times": {"this_property": ["Drawing of randomly displaced supercells: 2 s on 4 vCPUs (AMD EPYC).", "r²SCAN single point, 84 runs: from 12 s (24 atoms, 12 k-points) to 37 s (32 atoms, 12 k-points) on 4 vCPUs (AMD EPYC), summing to 31 min.", "r²SCAN single point, 10 runs: from 8 s (40 atoms, 12 k-points) to 17 s (40 atoms, 3×3×3 k-mesh) on 16 vCPUs (AMD EPYC), summing to 2.0 min.", "r²SCAN DFPT permittivity and Born charges with their ground state (8 atoms, 256 k-points, further k-points of its own for the field's response): 37 s on 16 vCPUs (AMD EPYC).", "phono3py and FourPhonon, phonon Boltzmann transport with three-phonon scattering and randomly sampled four-phonon processes, after a fit of force constants to given forces (8 atoms, 1,183 three-phonon q-points): 2.2 min on 16 vCPUs (AMD EPYC).", "Together these used 3.4 vCPU-hours."]}}